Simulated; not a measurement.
{"film": "amorphous In–Ga–Zn oxide (In:Ga:Zn = 5:1:6)", "defect": "an added O₂ molecule", "series": "O₂ molecules in amorphous In–Ga–Zn oxide (In:Ga:Zn = 5:1:6), from site to site", "method": "Plane-wave PAW DFT in our DFT code, at the one k-point (¼, ¼, ¼) and at the film's own fixed lattice. r²SCAN found the structures, with the middle of a smooth cutoff at 330 eV in the searches and then at 540 eV. HSE06, DD-PBE0 and HISS are single points at those structures, at 510 eV. DD-PBE0 has 1/ε∞ = 0.256 of exact exchange, by the film's calculated ε∞, and HISS is a double range-separated hybrid. An even number of electrons was relaxed without spin, and then tested for a lower magnetic state in r²SCAN, but not in the hybrids. \"HSE06, relaxed\" is no single point, but has each structure converged again in HSE06. At each charge DFT relaxed starting structures about the site. Where a first round of those gave a form of the wanted sort, with an even number of electrons, a learned potential proposed more. The lowest form of that sort was taken, which needn't be the lowest in the cell. Where hops were searched, it then settled, step by step, into any lower minimum that it reaches with its charge kept, either over less than 0.2 eV or, if that minimum is no hop away, by a way no higher than its lowest hop. The film wasn't annealed about it. The two added O stay bonded: as a molecule at 0, a superoxide at −1 and a peroxide at −2. Unlike other even forms, the molecule was relaxed with spin, as a triplet, and has to keep at least 1.4 of its spin of 2 on its own atoms. Two separate added O may lie lower, and so may the charge −4, as two oxide ions. The first starts lay within about 3.5 Å of the chosen O, and were followed wherever they relaxed to. No dispersion correction was added, which would lower a molecule's energy in the film. Its turning and rattling are treated as harmonic vibrations, which is crude in a wide void. A formation energy has the Fermi level at the same method's conduction edge, counts O from ½O₂ at rest, and has Kumagai and Oba's correction for a charge's images. A level (q/q′) is the Fermi level at which those charges' lowest forms tie. Unless they say otherwise, levels are counted from the same method's conduction edge in the perfect cell, with its atoms at rest, so a positive one is in the band. The valence edge is that cell's highest filled level, and a level under it means that the holes would rather be in the band. Two charges' forms may lie at different places, and what is calculated from both then includes the energy of that move. The edges are from a 2×2×2 mesh through Γ. Electrons that spread over more than a quarter of the atoms are the band's, and give no value. Atoms' charges and spins, lengths and harmonic wavenumbers are r²SCAN's, the last with all but the defect's own atoms held. A free energy adds the ideal gases, those atoms' modes and an O₂'s spin states, less the chosen O's three modes for each O of the film that those atoms include or replace, and no other change in the film's vibrations or edges. To see whether the glass itself had relaxed, each of r²SCAN's forms was undone and relaxed, which can miss a gain. A form one hop away wasn't, and may include one. It's the end of a hop that was recorded, and others may end lower. In, Ga and Zn count as bonded to O, F or N within 2.65, 2.35 and 2.5 Å, and to Cl within 0.35 more. Two anions are bonded within 2.1 Å, or 2.3 with Cl. A metal's count of O leaves out an added O₂. Its bond to O is broken or made if it passes that length by 0.15 Å on both sides. Coordinates are in Å from the middle of the defect's anions, or from the O that has most of a lone hole, as are a form's distances to the chosen site and to other forms. The film's change leaves out any atom that is added or taken out, with its bonds.", "film's_making": "The film is modelled by 7 cubic, periodic and stoichiometric cells of 162 atoms, with no surface and no hydrogen of their own. A learned potential cooled each from a melt, at 10 K/ps from 1,900 to 700 K, at no pressure. 1 more of this film's cells was dropped for beginning to crystallise. r²SCAN relaxed the cells to zero pressure, though a cube keeps a shear stress of about 1 GPa, and aged them: it put a vacancy (neutral, and +2) or a proton at each O, or a hydride beside each metal atom, relaxed, undid that and relaxed again, and kept any form that was over 0.04 eV lower with no O–O or metal–metal bond. A wider search can still find lower ones. A sputtered or ALD film isn't made so, and its structure may differ.", "known_errors": "At 30 sites of ten such defects in three compositions, r²SCAN's search was repeated with up to twice the starts and other random shakes. Of their 55 forms, 51 kept their energy within 0.05 eV. The other four differed by 0.3 to 0.5 eV (20 to 35% of r²SCAN's mean gap), two each way, so a search can miss a lower form. In cells four times as large, relaxed again in r²SCAN at the lower cutoff and with no new search, 55 formation energies moved by 0.13 eV, and 39 levels by 0.12 (root mean squares; both about 9% of that gap). Those of charged added O, of two holes and of two trapped electrons moved by up to 0.5. At the same structures, 16 r²SCAN levels differed in VASP by 0.04 eV, and 47 formation energies by 0.08 (root mean squares; 3 and 6% of that gap). From each method's conduction edge, 27 two-electron levels of added O, and of N, F or Cl in an O's place, lay on average 0.60 eV higher in r²SCAN than in the RPA with G₀W₀'s edge, and 0.42 higher in HSE06 (20 and 14% of G₀W₀'s gap). DD-PBE0's and HISS's differed from the RPA's by 2 and 4% of it (root mean squares).", "lab_check": "No energy or level of this defect in an amorphous film was compared with a measurement, so those and their trends with composition are unchecked. We found no sound measured energy of a peroxide of In, Ga or Zn. In crystals, the enthalpies of making Li₂O₂, SrO₂ and BaO₂ from their metals' oxides and O₂ were compared with measured ones, at 298 K and with r²SCAN's harmonic modes. HSE06's were too high by 0.29 eV for each added O (a root mean square; 49% of their size), which misses our bar of 0.2 eV, DD-PBE0's by 49%, HISS's by 41% and r²SCAN's by 27%. HSE06's changes between metals were off by 17% of the measured changes, within our bar of 50%. HSE06's gap of amorphous InGaZnO₄ is 21% under measured ones, and DD-PBE0's and HISS's are 8 to 9% over.", "cell": {"atoms": "In30 Ga6 Zn36 O90", "side_Å": 12.66, "film's_density_g/cm³": 6.14}, "site": "cell 1, site 138, an O that was chosen beside its cell's widest void", "cell's_gap_eV": {"r²SCAN": 1.02, "HSE06": 2.11, "DD-PBE0": 2.85, "HISS": 3.02, "HSE06, relaxed": 2.17}, "calculated_static_permittivity_in_the_correction": 13.6, "charges": [{"charge": "0", "starting_structures": "28, of which 9 shared their charge with a band, or had another spin on the molecule", "it_is": "a triplet O₂ molecule", "bonds": ["O–O at 1.220 Å"], "its_anions": [{"atom": "O", "its_metals_(and_how_many_O_each_has)": "Zn at 2.33 Å (4 O)", "Bader_charge_e": -0.1, "spin": 0.86}, {"atom": "O", "its_metals_(and_how_many_O_each_has)": "In at 2.56 Å (5 O)", "Bader_charge_e": -0.12, "spin": 0.84}], "from_the_chosen_site_Å": 2.3, "film's_change": {"furthest_move": "Zn by 0.73 Å", "move_over_0.5_Å": "2 Zn and 2 O", "bonds_broken": "1 In–O, 1 Ga–O and 1 Zn–O", "bonds_made": "1 In–O and 2 Zn–O"}, "its_own_atoms'_wavenumbers_cm⁻¹": [1448, 261, 248, 164, 151, 133], "formation_energy_eV": {"r²SCAN": 0.96, "HSE06": 1.52, "DD-PBE0": 1.5, "HISS": 1.46, "HSE06, relaxed": 1.5}, "to_add_for_a_free_energy_eV": {"against": "0.2 bar of O₂", "100 °C": 0.66}}, {"charge": "−1", "starting_structures": "14, of which 1 shared their charge with a band, or had another spin on the molecule", "it_is": "a superoxide ion", "bonds": ["O–O at 1.324 Å"], "its_anions": [{"atom": "O", "its_metals_(and_how_many_O_each_has)": "Zn at 2.01 Å (3 O)", "Bader_charge_e": -0.39, "spin": 0.47}, {"atom": "O", "its_metals_(and_how_many_O_each_has)": "In at 2.34 Å (5 O)", "Bader_charge_e": -0.44, "spin": 0.43}], "from_the_chosen_site_Å": 2.33, "film's_change": {"furthest_move": "Zn by 1.00 Å", "move_over_0.5_Å": "2 Zn and 3 O", "bonds_broken": "3 Zn–O", "bonds_made": "2 Zn–O"}, "its_own_atoms'_wavenumbers_cm⁻¹": [1175, 462, 326, 211, 194, 162], "highest_filled_Kohn–Sham_level,_where_it's_over_the_valence_edge_and_lies_at_the_defect,_from_the_conduction_edge_eV": {"r²SCAN": -0.61, "HSE06": -1.81, "DD-PBE0": -2.57, "HSE06, relaxed": -1.6}, "formation_energy_eV": {"r²SCAN": 0.48, "HSE06": 0.79, "DD-PBE0": 0.45, "HISS": 0.34, "HSE06, relaxed": 0.75}, "of_which_the_images'_correction_in_r²SCAN_eV": 0.07, "to_add_for_a_free_energy_eV": {"against": "0.2 bar of O₂", "100 °C": 0.71}}, {"charge": "−2", "starting_structures": "40", "it_is": "a peroxide ion", "bonds": ["O–O at 1.491 Å"], "its_anions": [{"atom": "O", "its_metals_(and_how_many_O_each_has)": "Zn at 2.03 Å (3 O), In at 2.33 Å (5 O)", "Bader_charge_e": -0.7}, {"atom": "O", "its_metals_(and_how_many_O_each_has)": "Zn at 2.05 Å (3 O), In at 2.30 Å (6 O), In at 2.39 Å (5 O)", "Bader_charge_e": -0.72}], "from_the_chosen_site_Å": 3.23, "film's_change": {"furthest_move": "O by 1.81 Å", "move_over_0.5_Å": "3 O and 1 Zn", "bonds_broken": "3 Zn–O", "bonds_made": "1 In–O, 1 Ga–O and 2 Zn–O"}, "atoms_within_3.5_Å_xyz": "O -0.69 -0.24 -0.17; O 0.69 0.24 0.17; Zn 0.77 -0.15 2.18; Zn -1.89 1.15 0.72; In 2.07 -0.90 -1.27; O 1.02 -2.41 0.28; In 0.69 2.41 -0.80; In -1.13 -2.28 0.84; O -0.63 2.65 0.79; O 1.99 1.17 -1.91; O -0.85 -1.16 2.67; O -0.99 2.16 -2.20; O -2.20 -2.36 -0.97; In -1.21 -1.71 -2.66; O 0.79 -2.00 -2.64; O -3.41 0.62 -0.37; O 1.41 1.54 2.79", "its_own_atoms'_wavenumbers_cm⁻¹": [854, 423, 409, 350, 291, 233], "highest_filled_Kohn–Sham_level,_where_it's_over_the_valence_edge_and_lies_at_the_defect,_from_the_conduction_edge_eV": {"r²SCAN": -0.52, "HSE06": -1.57, "DD-PBE0": -2.32}, "formation_energy_eV": {"r²SCAN": 0.42, "HSE06": 0.52, "DD-PBE0": -0.16, "HISS": -0.58}, "of_which_the_images'_correction_in_r²SCAN_eV": 0.37, "to_add_for_a_free_energy_eV": {"against": "0.2 bar of O₂", "100 °C": 0.76}}], "between_the_charges'_forms_in_r²SCAN_Å": {"0 and −1": 0.3, "0 and −2": 4.7, "−1 and −2": 4.6}, "levels_from_the_conduction_edge_eV": {"(0/−2)": {"r²SCAN": -0.27, "HSE06": -0.5, "DD-PBE0": -0.83, "HISS": -1.02}, "(0/−1)": {"r²SCAN": -0.48, "HSE06": -0.73, "DD-PBE0": -1.05, "HISS": -1.12, "HSE06, relaxed": -0.75}, "(−1/−2)": {"r²SCAN": -0.06, "HSE06": -0.27, "DD-PBE0": -0.61, "HISS": -0.91}}, "correlation_energy_U,_the_second_electron's_level_less_the_first's_eV": {"r²SCAN": 0.42, "HSE06": 0.45, "DD-PBE0": 0.45, "HISS": 0.21}, "stablest_of_these_charges_at_the_conduction_edge,_before_any_hop": {"r²SCAN": "−2", "HSE06": "−2", "DD-PBE0": "−2", "HISS": "−2"}, "those_methods_agree_on_it": true, "notes": ["At charge −1, the film doesn't go back once the defect is undone, but in r²SCAN stays 0.09 eV over where it began.", "At charge −2, relaxing in HSE06 led to another structure, with a move of 0.6 Å, so that has no value."], "note_on_the_runs": "A run of rough relaxations has up to four, with the time of all and the steps of the longest.", "run_times": ["rough r²SCAN relaxations of a search, in our DFT code, 8 runs (162 to 164 atoms): 39 to 2,610 s each on 8 vCPUs (AMD EPYC, Intel Xeon).", "rough r²SCAN relaxations of a search, in our DFT code, 30 runs (162 to 164 atoms): 103 to 1,756 s each on 4 vCPUs (AMD EPYC, Intel Xeon).", "relaxations with a learned potential, and not DFT, 2 runs (164 atoms): 7 to 10 s each on one shared H100.", "r²SCAN relaxation and single point, in our DFT code (164 atoms): 843 s on 16 vCPUs (Intel Xeon).", "single points in HSE06, DD-PBE0, HISS, with the search for lower states, in our DFT code, 3 runs (164 atoms): 108 to 181 s each on one H100.", "HSE06 relaxation and single point, in our DFT code, 3 runs (164 atoms): 26 to 66 s each on one H100.", "r²SCAN force constants by finite differences, in our DFT code, 4 runs (162 to 164 atoms): 257 to 2,272 s each on 8 vCPUs (AMD EPYC, Intel Xeon).", "r²SCAN relaxation and single point, in our DFT code, 3 runs (162 to 164 atoms): 234 to 770 s each on 8 vCPUs (Intel Xeon).", "the molecule O₂ in each method, in our DFT code (2 atoms): 66 s on one H200.", "r²SCAN relaxation and single point, in our DFT code (162 atoms): 11 s on one H100.", "single points in HSE06, DD-PBE0, HISS, with the search for lower states, in our DFT code (162 atoms): 40 s on one H200.", "HSE06 relaxation and single point, in our DFT code (162 atoms): 21 s on one H200.", "single points in r²SCAN, HSE06, DD-PBE0, HISS, with the search for lower states, in our DFT code (162 atoms): 117 s on one H200.", "single points in HSE06, with the search for lower states, in our DFT code (162 atoms): 35 s on one H200."]}